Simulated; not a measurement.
{"formula": "Zr4MoCu3", "space_group": "P4/mmm", "property": "electric field gradients and quadrupole couplings", "method": {"name": "r²SCAN", "program": "dft", "known_error": "In our tests on 74 crystals, none a known magnet or with a U, 83 quadrupole couplings lay typically 10% from the measured ones, but small ones can be far off, and in four salts with nearly degenerate d orbitals Fe's Mössbauer splittings were mostly 1.6 to 3 times too large."}, "notes": ["The gradients are for atoms at rest. Vzz is the tensor's principal value of largest size. A coupling is the size of eQVzz/h, for the isotope's tabulated quadrupole moment Q (Stone, IAEA, INDC(NDS)-0833, 2021). A site's number counts its element's sites in the structure's order.", "The gradients are those of the magnetic state, whose order, uneven filling of the orbitals or slight distortion can give a site a gradient or an asymmetry that the structure's symmetry forbids. Where it makes a site's atoms differ, the largest is given. An NQR line leaves out the hyperfine field of that order, which would split it.", "The remaining notes are on the crystal's structure and ground state.", "r²SCAN can give a metal moments that are too large, or that the real one lacks, and can choose the wrong order."], "caution": "Some of these results are doubtful; see the notes after them.", "values": {"sites": {"Zr1": {"Vzz_1e21_V_per_m2": 2.46, "asymmetry": 0.0, "isotope": "91Zr", "quadrupole_coupling_size_MHz": 10.5, "highest_NQR_line_MHz": 3.14}, "Zr2": {"Vzz_1e21_V_per_m2": 2.02, "asymmetry": 0.0, "isotope": "91Zr", "quadrupole_coupling_size_MHz": 8.58, "highest_NQR_line_MHz": 2.57}, "Mo": {"Vzz_1e21_V_per_m2": 8.21, "asymmetry": 0.0, "isotope": "95Mo", "quadrupole_coupling_size_MHz": 4.37, "highest_NQR_line_MHz": 1.31}, "Cu1": {"Vzz_1e21_V_per_m2": -0.08, "asymmetry": 0.0, "Vzz_axis": "along c", "isotope": "63Cu", "quadrupole_coupling_size_MHz": 0.416, "highest_NQR_line_MHz": 0.208}, "Cu2": {"Vzz_1e21_V_per_m2": -0.55, "asymmetry": 0.0, "Vzz_axis": "along c", "isotope": "63Cu", "quadrupole_coupling_size_MHz": 2.91, "highest_NQR_line_MHz": 1.46}}}, "structure": {"cell": {"a": 3.312, "c": 12.925}, "sites": [["Zr", "2g", 0, 0, 0.1243], ["Zr", "2g", 0, 0, 0.3758], ["Mo", "1c", 0.5, 0.5, 0], ["Cu", "1d", 0.5, 0.5, 0.5], ["Cu", "2h", 0.5, 0.5, 0.2491]], "relaxed_in": "r²SCAN", "starting_structure": "a calculated one from the Alexandria database"}, "ground_state": {"method": "r²SCAN", "program": "dft", "energy_above_hull_meV_per_atom": 55, "magnetic_order": "antiferromagnetic"}, "notes_on_the_results": {"notes": ["At Cu1, a coarser mesh of k-points changes the gradient by 30%.", "At Cu2, a coarser mesh of k-points changes the gradient by 13%.", "By Löwdin's projections, Cu1's d orbitals hold 9.66 electrons, and dxy + dx²−y² − (dxz + dyz)/2 − dz² is −0.01, with z along the axis of Vzz; Cu2's d orbitals hold 9.66 electrons, and dxy + dx²−y² − (dxz + dyz)/2 − dz² is +0.01, with z along the axis of Vzz. These counts move charge from anions to cations, so they compare only between sites with like neighbours, and to about 0.03 electron. A positive imbalance makes Vzz more positive, but uneven p orbitals, which aren't counted, often outweigh it.", "At Zr1, Zr2 and Mo, a coarser mesh of k-points may change the gradient by up to a quarter, or by 0.04 × 10²¹ V/m² where it is small."]}, "run_times": {"this_property": ["r²SCAN single point with electric field gradients, 2 runs (16 atoms, spin-polarised): 30 s (324 k-points) and 80 s (784 k-points) on 16 vCPUs.", "r²SCAN single point (16 atoms, 338 k-points, spin-polarised): 60 s on 16 vCPUs (AMD EPYC).", "Together these used 45 vCPU-minutes."]}}